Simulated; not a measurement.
{"formula": "Ba4Pt2Ag5", "space_group": "P2/m", "property": "relaxed structure and formation energy", "method": {"name": "r²SCAN", "program": "our DFT code", "known_error": "On alloys and other crystals with few anions or none in our tests, it missed measured formation enthalpies by 0.05 eV per atom and volumes by 1.5% on average. Its competing phases and elements may have used any of our builds. Put on one zero, their energies agreed within 0.13 meV per atom in nine of ten, but about one magnetic run in fifty ended in another state."}, "notes": ["A learned potential took the relaxation's first steps, and DFT finished it. No distortion of lower symmetry was looked for, except any that an order of spins or orbitals brings, so the crystal may be unstable against one.", "The values with spin–orbit coupling rest on a further run, with no atom moved. All the others leave it out. In our tests on six compounds, our DFT code and VASP differed by 0.01 eV per atom on average in the coupling's effect on the formation energy.", "The hull is built from a list of measured and predicted phases of these elements, in the same method. Most of those were relaxed by a learned potential and then loosely by DFT, which in a few left the potential's cell as it was.", "In our tests the cohesive energies of 22 transition metals missed by 0.4 eV per atom on average, and a compound carries its elements' errors in proportion.", "The states at the Fermi level are averaged over about 0.1 eV.", "A label such as Ba1 counts that element's sites, in the structure's order.", "The formation energy is relative to bcc Ba, fcc Pt and fcc Ag.", "Our list of phases has no other structure of this formula, so none was compared."], "values": {"formation_energy_eV_per_atom": -0.403, "energy_above_hull_meV_per_atom": 84, "cohesive_energy_eV_per_atom": 3.48, "band_gap_eV": 0.0, "states_at_fermi_level_per_eV_per_atom": 0.3, "unenhanced_sommerfeld_coefficient_mJ_per_K2_per_mol_of_atoms": 0.71, "density_g_per_cm3": 7.59, "volume_Å3_per_atom": 29.43, "magnetic_order": "none", "formation_energy_with_spin_orbit_eV_per_atom": -0.383, "band_gap_with_spin_orbit_eV": 0.0, "states_at_fermi_level_with_spin_orbit_per_eV_per_atom": 0.3, "dimensions_of_bonding": 3, "is_polar": false, "nearest_neighbours_Å": {"Pt–Pt": 2.69, "Ag–Ag": 2.77, "Pt–Ag": 2.77, "Ba–Pt": 3.25}, "neighbours": {"Ba1": "4 Pt (2 at 3.25 and 2 at 3.45 Å) and 6 Ag (2 at 3.44, 2 at 3.46 and 2 at 3.56 Å)", "Ba2": "2 Pt at 3.27 Å and 8 Ag at 3.36 to 3.62 Å", "Pt": "1 Pt at 2.69 Å, 2 Ag at 2.77 and 2.78 Å and 6 Ba (2 at 3.25, 2 at 3.27 and 2 at 3.45 Å)", "Ag1": "4 Ag (2 at 2.89 and 2 at 3.46 Å, the nearest two 180° apart) and 4 Ba at 3.48 Å", "Ag2": "2 Ag at 2.77 and 3.46 Å, 1 Pt at 2.78 Å and 6 Ba (2 at 3.36, 2 at 3.46 and 2 at 3.56 Å)", "Ag3": "1 Pt at 2.77 Å, 2 Ag at 2.89 and 3.28 Å and 6 Ba (2 at 3.40, 2 at 3.44 and 2 at 3.62 Å)"}, "lowest_mixture_of_other_formulas": [{"formula": "BaAg2", "space_group": "P6/mmm", "share_of_atoms": 0.455, "formation_energy_eV_per_atom": -0.291, "structure_is_from": "the Materials Project"}, {"formula": "BaPt", "space_group": "P6_3/mmc", "share_of_atoms": 0.364, "formation_energy_eV_per_atom": -0.893, "structure_is_from": "the Materials Project"}, {"formula": "BaAg5", "space_group": "P6/mmm", "share_of_atoms": 0.182, "formation_energy_eV_per_atom": -0.164, "structure_is_from": "the Materials Project"}], "energy_above_that_mixture_meV_per_atom": 84}, "structure": {"cell": {"a": 7.74, "b": 4.493, "c": 9.314, "beta": 92.16}, "sites": [["Ba", "2m", 0.2615, 0, 0.3879], ["Ba", "2m", 0.2843, 0, 0.8489], ["Pt", "2n", 0.4378, 0.5, 0.6329], ["Ag", "1b", 0, 0.5, 0], ["Ag", "2n", 0.0786, 0.5, 0.6362], ["Ag", "2n", 0.3501, 0.5, 0.1202]], "relaxed_in": "r²SCAN", "before_relaxation": {"source": "a calculated one from the Alexandria database", "space_group": "P2/m", "cell": {"a": 7.902, "b": 4.482, "c": 9.468, "beta": 92.43}, "sites": [["Ba", "2m", 0.261, 0, 0.3878], ["Ba", "2m", 0.2877, 0, 0.8486], ["Pt", "2n", 0.4389, 0.5, 0.6314], ["Ag", "1b", 0, 0.5, 0], ["Ag", "2n", 0.0816, 0.5, 0.6352], ["Ag", "2n", 0.3524, 0.5, 0.1202]]}}, "notes_on_the_results": {"notes": ["The BaAg₂ in the mixture lies 7 meV per atom below a measured form, which is in space group Imma (COD 2009180).", "No lower state came from starting with parallel spins."]}, "run_times": {"relaxation_and_ground_state": ["The learned potential PET-MAD, first guess at the structure, which DFT may not use (11 atoms): 17 s on 4 vCPUs (AMD EPYC).", "Our DFT code, r²SCAN single point, 2 runs (11 atoms): 18 s (96 k-points, light settings) and 33 s (36 k-points, spin-polarised) on 4 vCPUs (Intel Xeon).", "Our DFT code, r²SCAN single point, 3 runs (11 atoms): from 6 s (96 k-points, spin-polarised, light settings) to 10 s (280 k-points) on 16 vCPUs (AMD EPYC), summing to 22 s.", "Our DFT code, r²SCAN relaxation (11 atoms, 120 k-points, 5 steps): 10 s on 16 vCPUs (AMD EPYC).", "Our DFT code, r²SCAN single point with band energies (11 atoms, 140 k-points, bands at 195 k-points): 13 s on 16 vCPUs (AMD EPYC).", "Our DFT code, r²SCAN single point with density of states (11 atoms, 72 k-points, 576-point k-mesh for the density of states): 54 s on 16 vCPUs (AMD EPYC).", "Our DFT code, r²SCAN+SOC single point with density of states (11 atoms, 72 k-points, 576-point k-mesh for the density of states): 41 s on 16 vCPUs (AMD EPYC).", "Together these used 42 vCPU-minutes."]}}